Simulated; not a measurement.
{"formula": "LiPb2Br6", "space_group": "Pnnm", "property": "electric field gradients and quadrupole couplings", "method": {"name": "r²SCAN+rVV10", "program": "dft", "known_error": "In our tests on 74 crystals, 83 quadrupole couplings of various elements lay typically 10% from the measured ones, and within 25% four times in five, though small ones can be far off."}, "notes": ["The gradients are for atoms at rest. Vzz is the tensor's principal value of largest size. A coupling is the size of eQVzz/h, for the isotope's tabulated quadrupole moment Q (Stone, IAEA, INDC(NDS)-0833, 2021). A site's number counts its element's sites in the structure's order.", "Spin–orbit coupling is left out, which can move the gradients at and beside Pb. In our tests it moved some heavy elements' by next to nothing, and Bi's in Bi₂Se₃ by over half.", "We haven't compared a gradient at Pb with measurement, so the known error doesn't cover it."], "caution": "Some of these results are doubtful; see the notes after them.", "values": {"sites": {"Li": {"Vzz_1e21_V_per_m2": -0.03}, "Pb": {"Vzz_1e21_V_per_m2": 3.24, "asymmetry": 0.39}, "Br1": {"Vzz_1e21_V_per_m2": -16.0, "asymmetry": 0.15, "Vzz_axis": "towards a neighbouring Li", "isotope": "79Br", "quadrupole_coupling_size_MHz": 119, "highest_NQR_line_MHz": 59.9}, "Br2": {"Vzz_1e21_V_per_m2": 25.1, "asymmetry": 0.73, "Vzz_axis": "at 71° to its shortest bond (to Li)", "isotope": "79Br", "quadrupole_coupling_size_MHz": 188, "highest_NQR_line_MHz": 102}}}, "structure": {"cell": {"a": 6.569, "b": 7.1, "c": 12.211}, "sites": [["Li", "2a", 0, 0, 0], ["Pb", "4f", 0, 0.5, 0.1724], ["Br", "4g", 0.242, 0.3125, 0], ["Br", "8h", 0.2503, 0.8375, 0.1525]], "relaxed_in": "r²SCAN+rVV10", "starting_structure": "a calculated one from the Alexandria database"}, "ground_state": {"method": "r²SCAN+rVV10", "program": "dft", "energy_above_hull_meV_per_atom": 84, "magnetic_order": "none"}, "notes_on_the_results": {"notes": ["By Löwdin's projections, Br1's p orbital along the axis of Vzz holds 1.92 electrons, and the two across it 1.73 each on average; Br2's p orbital along the axis of Vzz holds 1.62 electrons, and the two across it 1.88 each on average. These counts move charge from anions to cations, so they compare only between sites with like neighbours, and to about 0.03 electron. In our tests such counts followed large changes of a gradient, but not always those of about 10%.", "At Li and Pb, a coarser mesh of k-points may change the gradient by up to a quarter, or by 0.04 × 10²¹ V/m² where it is small.", "At Li the asymmetry comes out as 0.18, and 7Li's coupling and highest NQR line as 0.027 and 0.014 MHz. Only Vzz is given as a value, and it shows only that the gradient is near zero, since in a metal so small a one may be mostly the k-mesh's noise.", "The remaining notes are on the crystal's structure and ground state.", "In our runs, under 1% of the halogen-rich crystals that began from a measured structure were metals without moments. So the real crystal may distort, split its valences or take moments, and have a gap, though HSE06 seldom opened one in such a metal's own structure."]}, "run_times": {"this_property": ["r²SCAN+rVV10 single point with electric field gradients, 2 runs (18 atoms): 19 s (150 k-points) and 28 s (336 k-points) on 16 vCPUs (Intel Xeon).", "r²SCAN+rVV10 single point (18 atoms, 150 k-points): 29 s on 16 vCPUs (Intel Xeon).", "Together these used 20 vCPU-minutes."]}}